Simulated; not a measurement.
{"formula": "K3CaZn2F9", "space_group": "P-3m1", "property": "Bader charges", "method": {"name": "r²SCAN, with Bader's analysis of the density", "program": "our DFT code", "known_error": "In our tests on over 100 crystals, our DFT code's and VASP's mean charges of an element differed by 0.01 e in the median, and by about 0.3 e at most, in perchlorates, where our DFT code's match a calculation with all the electrons."}, "notes": ["A Bader charge is not an oxidation state: in a salt it's usually smaller, and in an alloy it also counts how the atoms share the space.", "Our own script averages the atoms' charges, and gives any maximum of the density on a bond between two like atoms of a non-metal or metalloid to those atoms.", "The remaining notes are on the crystal's structure and ground state.", "The gap of a halide in r²SCAN is typically 25 to 35% too narrow, by our tests."], "structure": {"cell": {"a": 5.872, "c": 7.26}, "sites": [["K", "1a", 0, 0, 0], ["K", "2d", "1/3", "2/3", 0.3183], ["Ca", "1b", 0, 0, 0.5], ["Zn", "2d", "1/3", "2/3", 0.8419], ["F", "3e", 0.5, 0, 0], ["F", "6i", 0.1733, 0.8267, 0.6808]], "relaxed_in": "r²SCAN", "starting_structure": "a calculated one from the Alexandria database"}, "values": {"mean_charges_e": {"K": 0.9, "Ca": 1.65, "Zn": 1.51, "F": -0.82}, "mean_basin_volumes_Å3": {"K": 18.9, "Ca": 10.9, "Zn": 8.4, "F": 14.7}}, "ground_state": {"method": "r²SCAN", "program": "our DFT code", "energy_above_hull_meV_per_atom": 16, "magnetic_order": "none"}, "run_times": {"this_property": ["Our DFT code, r²SCAN single point with Bader charges (15 atoms, 240 k-points): 27 s on 4 vCPUs (Intel Xeon)."]}}